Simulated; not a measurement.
{"formula": "TlCr3Se5", "space_group": "C2/m", "property": "band gap and magnetic moments under pressure", "method": {"name": "r²SCAN, from cells of slightly less and more volume with the shape and atoms relaxed, at 0 K", "program": "dft", "known_error": "In our tests of r²SCAN on nine mostly stiff crystals without moments, the gap's dE/d ln V was on average 1.0 eV from the measured one and its dE/dP 7 meV per GPa, though a soft crystal's error per GPa can be many times that, and those tests say nothing of a magnet's slopes."}, "notes": ["The slopes leave out spin–orbit coupling, which can change them.", "The remaining notes are on the crystal's structure and ground state.", "With spin–orbit coupling a gap in r²SCAN is usually too narrow, so it needn't be nearer the real one than the gap without.", "r²SCAN can choose the wrong magnetic order, or give one to a crystal that really has none."], "caution": "Some of these results are doubtful; see the notes after them.", "values": {"gap_slope_with_pressure_meV_per_GPa": -27.5, "gap_slope_with_log_volume_eV": 1.23, "least_direct_gap_slope_with_log_volume_eV": 0.3, "log_moment_slope_with_log_volume": 0.33, "hydrostatic_bulk_modulus_GPa": 44.9}, "structure": {"cell": {"a": 20.288, "b": 3.691, "c": 12.793, "beta": 122.93}, "sites": [["Tl", "4i", 0.2396, 0, 0.3201], ["Cr", "2a", 0, 0, 0], ["Cr", "2c", 0, 0, 0.5], ["Cr", "4i", 0.3371, 0, 0.1124], ["Cr", "4i", 0.4862, 0, 0.73], ["Se", "4i", 0.0762, 0, 0.8948], ["Se", "4i", 0.0923, 0, 0.4193], ["Se", "4i", 0.2447, 0, 0.8818], ["Se", "4i", 0.4178, 0, 0.8451], ["Se", "4i", 0.4225, 0, 0.3498]], "relaxed_in": "r²SCAN", "starting_structure": "a calculated one from the Materials Project"}, "ground_state": {"method": "r²SCAN", "program": "dft", "energy_above_hull_meV_per_atom": 0, "band_gap_eV": 0.72, "band_gap_with_spin_orbit_eV": 0.58, "magnetic_order": "ferrimagnetic", "kind_of_order_is_decided_in_this_method": false}, "notes_on_the_results": {"notes": ["With 2% less and more volume (steps of 0.02 in ln V), and the shape and atoms relaxed, in the same magnetic order, the pressure changes by +0.95 and −0.84 GPa, which is a bulk modulus of 44.9 GPa. Each 1% of volume changes a by 0.53%, b by 0.21% and c by 0.28%, and the angles too.", "The r²SCAN gap changes by −25 meV when squeezed and by +24 meV when stretched, so dE/d ln V is 1.23 eV and dE/dP is −27.5 meV per GPa.", "The least direct gap changes by −9 meV when squeezed and by +3 meV when stretched, so its dE/d ln V is 0.30 eV and its dE/dP is −6.8 meV per GPa. The two sides differ, so that slope is rough.", "The integral of the spin density's size, which is 1.16 μB per atom, changes by −0.67% when squeezed and by +0.66% when stretched, so d ln m/d ln V is 0.33. The net moment doesn't change.", "A slope of under 1 eV in the volume is within the method's error, so even its sign is unsure.", "The remaining notes are on the crystal's structure and ground state.", "The magnetic order is undecided, since the lowest states are too close to rank with confidence.", "The gap depends on the order: in r²SCAN and on the same k-points, another state, with a net moment of 9.0 μB per formula unit, has a gap that is 0.39 eV narrower.", "The ground state's band edges weren't searched for again with spin–orbit coupling, so its gap with that may be too wide.", "Without a U, the gap in r²SCAN of a compound with moments on an open d shell can be several times too narrow."]}, "run_times": {"this_property": ["r²SCAN relaxation in a fixed cell, 7 runs (18 atoms, 120 k-points, spin-polarised): from 45 s (2 steps) to 1.9 min (5 steps) on 16 vCPUs (AMD EPYC), summing to 9.1 min.", "r²SCAN single point with band energies, 3 runs (18 atoms, 120 k-points, spin-polarised): from 34 s to 36 s (both of those: bands at 38 k-points) on 16 vCPUs (AMD EPYC), summing to 1.7 min.", "Together these used 2.9 vCPU-hours."]}}